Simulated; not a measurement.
{"step": "SiF3N(CH3)2* → SiF2N(CH3)2* + F*", "face": "NbSi₂(10-12)", "about": "Part of a network of reactions for the thermal atomic layer deposition of NbSi2 on itself. The slab was cut from the crystal at rev-vdW-DF2's lattice (a = 4.810, c = 6.607 Å), and is 7.6 Å thick, with its lowest 52% of atoms held and Si outermost. In rev-vdW-DF2 it had the lowest surface energy, by only 1 to 3%, of 24 endings of 6 low-index faces that aren't polar, each in its smallest cell, at chemical potentials midway between those of the film's equilibria with its two neighbouring solids. In rev-vdW-DF2's tests of this slab with Cl, CO and an adatom, a finer k-mesh than the energies' moved an energy of adsorption by up to 0.006 eV (0.5%), a wider cell (where the site was the same) by 0.01 eV (1.0%), and more held layers by 0.03 eV (2.5%), where the percentages are of those energies' mean size.", "method": "Plane-wave PAW DFT in our DFT code. rev-vdW-DF2 made the structures and vibrations, from starts that learned potentials proposed, and r²SCAN+rVV10, optB88-vdW and RPBE are single points on those structures. optB88-vdW is close kin to rev-vdW-DF2, so their agreement shows little, and RPBE has no dispersion, so it binds large fragments too weakly. A star marks what is adsorbed. Each fragment is alone in its cell on a clean face, where a film that grows is crowded and rough. Energies are electronic, with no zero-point energy unless they say so. The slab is Nb27Si60, with its lowest 45 atoms held, in a cell of 1.53 nm² by 25 Å, with a dipole correction. Its k-mesh is 2×2 shifted for structures and 3×3 shifted for energies, which are extrapolated from a Gaussian smearing of 0.2 eV. Each energy had a search for lower electronic states. rev-vdW-DF2's also tested for a magnet, and the other methods have spin only where it found one. Wavenumbers are with the slab held still, so by the reduced mass the stretch of a bond to one of its atoms is too low, by up to about half where that atom is much the lighter. Reactants and products are each at their lowest found, and apart, from runs that aren't among those timed here. For a metal complex that any cycle doses, a whole silane, H2, O2, O3 and N2O, that is only among the forms in which it lands from the gas. Free molecules and solids were relaxed in rev-vdW-DF2 too, in cells and meshes of their own, and each method has one cutoff for them and the slab. Atoms count as bonded within 1.22 times the sum of their covalent radii plus 0.1 Å, and hollows of different stacking aren't told apart.", "search": "The learned potential PET-MAD began 18 scans and 40 guesses with the bonds half made, and refined the lowest. Another learned potential climbed from 32 copies of the lowest tops. DFT tried 4 of the lowest paths, and a lower one may exist. Moves between sites and conformers are taken to be faster than the step. One calculator jumped between all these structures, which is the likely cause of any warning on its trajectory's energy.", "known_errors": ["Against 15 barriers of small molecules on Ru, Rh, Ir and NiAl, derived from measurements (three are those of functionals that match molecular beams, one of them RPBE), the mean absolute error was 0.41 eV (46% of the mean size) in rev-vdW-DF2, 0.50 (55%) in r²SCAN+rVV10, 0.35 (39%) in optB88-vdW and 0.16 (18%) in RPBE. On average rev-vdW-DF2 put the 7 from the gas 0.56 eV (77%) too low, the 5 splittings on the surface 0.29 eV (31%) too low and the 3 recombinations 0.28 eV (22%) too high. In rev-vdW-DF2, 29 differences between them of over 0.2 eV (0.87 on average) were 58% off, and 86% had the right sign. So rev-vdW-DF2 missed our pass mark (0.2 eV and 25%, with differences under 50% off and 85% right in sign). RPBE met it. Trends between faces are barely tested. No measured case had a halogen, a precursor or a large ligand, or was on Mo or a silicide.", "A random 162 steps were searched again on PET-MAD alone, about three times as hard and from another seed. In rev-vdW-DF2 its top was over 0.1 eV lower (about 14% of a typical barrier) in 24, and that much higher in 11. Only 10 of the lower ones were converged saddles that lead to the products, and those were at most 0.5 eV lower.", "As a test of the program alone, VASP made r²SCAN+rVV10 single points on the same structures for 1099 steps of smaller fragments without spin. Its barriers differed from our DFT code's by a mean 0.004 eV (0.6% of their mean size), and by at most 0.03."], "outcome": "The top is a saddle that was converged on DFT's forces, with a negative curvature along its mode. DFT relaxations from its two sides gave the structures before and after it. Those could stop at 0.05 eV/Å, so either may be a shelf and no true minimum. It's the highest point of a path of several stages, not all of which DFT followed. An earlier saddle, 0.09 eV lower in rev-vdW-DF2, changes how the reactants are bound, and this top is from a further search that began beyond it.", "top_above_the_reactants_eV": {"rev-vdW-DF2": 0.57, "r²SCAN+rVV10": 0.63, "optB88-vdW": 0.53, "RPBE": 0.88, "range": "0.35 eV, 54% of their mean size (0.10 eV without RPBE)"}, "top_above_the_free_molecule_eV": {"rev-vdW-DF2": 0.0, "r²SCAN+rVV10": 0.01, "optB88-vdW": -0.12, "RPBE": 1.18, "range": "1.30 eV, 397% of their mean size (0.13 eV without RPBE)", "signs": "differ, but only by RPBE's"}, "reaction_energy_eV": {"rev-vdW-DF2": -0.82, "r²SCAN+rVV10": -0.89, "optB88-vdW": -0.73, "RPBE": -0.5, "range": "0.39 eV, 53% of their mean size (0.16 eV without RPBE)", "signs": "agree"}, "rates": {"about": "By transition-state theory, at kT/h over the highest in free energy of the top and the two sides, with no tunnelling, diffusion or count of equivalent paths. Where two fragments meet, a constant is per site, and is to be multiplied by both coverages. The adsorbate's atoms vibrate harmonically on a rigid slab, with imaginary modes and those under 50 cm⁻¹ raised to that, which understates the entropy of what is loosely bound.", "°C": [200, 300, 400], "forward": {"rev-vdW-DF2_zero_point_change_to_the_top_eV": -0.03, "rev-vdW-DF2_prefactor_over_the_top_at_300_°C_per_s": "1.6e+11", "log10_rate_constant_per_s": {"rev-vdW-DF2": [5.4, 6.5, 7.2], "r²SCAN+rVV10": [4.8, 5.9, 6.7], "optB88-vdW": [5.8, 6.8, 7.4], "RPBE": [2.2, 3.8, 4.9], "range": [3.6, 3.0, 2.5], "range_without_RPBE": [1.0, 0.9, 0.7]}}, "backward": {"rev-vdW-DF2_zero_point_change_to_the_top_eV": 0.0, "rev-vdW-DF2_prefactor_over_the_top_at_300_°C_per_s": "3.9e+12", "log10_rate_constant_per_s": {"rev-vdW-DF2": [-2.2, 0.4, 2.2], "r²SCAN+rVV10": [-3.6, -0.7, 1.3], "optB88-vdW": [-0.8, 1.5, 3.2], "RPBE": [-2.1, 0.5, 2.3], "range": [2.8, 2.2, 1.9], "range_without_RPBE": [2.8, 2.2, 1.9]}}, "from_the_gas": {"about": "Of an ideal gas that is trapped at every collision, and then either leaves or takes this step, on 15 sites a nm².", "collisions_per_site_and_s_at_10_Pa": [7100.0, 6500.0, 6000.0], "log10_chance_per_collision": {"rev-vdW-DF2": [-6.2, -6.0, -5.9], "r²SCAN+rVV10": [-6.4, -6.2, -6.0], "optB88-vdW": [-4.9, -5.0, -5.0], "RPBE": [-18.7, -16.4, -14.7], "range": [13.8, 11.4, 9.7], "range_without_RPBE": [1.5, 1.2, 1.0]}}}, "in_rev-vdW-DF2": {"apart": {"SiF3N(CH3)2*": "no bond to the slab", "SiF2N(CH3)2*": "N to 1 Si; Si to 1 Nb and 1 Si", "F*": "F to 1 Nb and 1 Si"}, "along_the_path": {"before": {"eV_against_the_top_on_the_structures_mesh": -0.33, "parting_Si10–F11_Å": 1.86, "bonded": "N to 1 Si; Si to 1 Si; F to 1 Nb"}, "top": {"eV_against_the_top_on_the_structures_mesh": 0.0, "parting_Si10–F11_Å": 2.79, "bonded": "N to 1 Si; Si to 1 Si; F to 1 Nb"}, "after": {"eV_against_the_top_on_the_structures_mesh": -0.31, "parting_Si10–F11_Å": 3.55, "bonded": "N to 1 Si; Si to 1 Si; F to 2 Nb"}}, "at_the_top": {"bonds_to_the_slab_Å": {"N5–Si(s)": [2.09], "Si10–Si(s)": [2.34], "F11–Nb(s)": [1.96]}, "own_bonds_Å": {"C1–N5": 1.5, "N5–C6": 1.5, "N5–Si10": 1.85, "Si10–F12": 1.6, "Si10–F13": 1.61}, "bader_charge_e": -1.07, "bader_charges_e": {"C1": 0.26, "N5": -1.47, "C6": 0.28, "Si10": 2.07, "F11": -0.72, "F12": -0.84, "F13": -0.86}, "work_function_eV": {"clean": 4.98, "with_it": 4.57}, "d_band_centre_of_the_bonded_atoms_when_clean_eV": 0.61, "largest_move_of_a_slab_atom_Å": 0.95, "wavenumbers_cm-1": "45 66 75 83 130 143 166 184 203 211 216 245 295 332 335 402 475 484 556 810 862 871 988 1077 1092 1142 1205 1387 1412 1419 1430 1442 1452 2933 2943 3010 3013 3016 3078", "structure_Å": "C1 0.00 0.00 2.74; H2 0.53 -0.96 2.70; H3 -0.98 -0.11 2.27; H4 -0.12 0.31 3.79; N5 0.81 1.02 2.00; C6 2.14 1.13 2.67; H7 2.01 1.44 3.72; H8 2.64 0.16 2.63; H9 2.77 1.87 2.15; Si10 -0.03 2.66 1.82; F11 -1.98 0.99 0.73; F12 -1.29 2.61 2.81; F13 0.99 3.65 2.58; Si(s) 1.14 0.31 0.07; Si(s) -0.27 3.43 -0.37; Nb(s) -1.26 0.82 -1.09"}}, "notes": ["SiF3N(CH3)2* is taken as it lands from the gas, with no full bond from its Si to the slab. A form with one may be much lower, and may be the one in which it lands on another face.", "In RPBE the reactant lies above the free molecule at this structure, so that method's rates here mean little."], "doubts": ["Some of these results are doubtful; see the notes after them."], "notes_on_the_results": {"doubts": ["On a rigid slab the saddle has no imaginary mode, so its lowest one is left out of the rates.", "The top moves an atom of the slab by 0.95 Å, so it doesn't simply lie on the face as that was cut."]}, "run_times": ["a search for a fragment's poses with the learned potential PET-MAD (100 atoms): 703 s on 16 vCPUs (AMD EPYC).", "a search for a step's saddles with the learned potential PET-MAD, 2 runs (100 atoms): 931 to 1,168 s each on 16 vCPUs (AMD EPYC, Intel Xeon).", "rev-vdW-DF2 search for a saddle and its ends in our DFT code, with the learned potential PET-MAD choosing the steps, 3 runs (100 atoms): 531 to 3,452 s each on 16 vCPUs (AMD EPYC, Intel Xeon).", "rev-vdW-DF2 relaxation of a slab in our DFT code (87 atoms): 33 s on 16 vCPUs (AMD EPYC).", "rev-vdW-DF2 single point on a slab in our DFT code, with a search for lower electronic states, 3 runs (87 to 100 atoms): 16 to 432 s each on 16 vCPUs (AMD EPYC).", "r²SCAN+rVV10 single point on a slab in our DFT code, with a search for lower electronic states, 2 runs (87 to 100 atoms): 89 to 388 s each on 16 vCPUs (AMD EPYC, Intel Xeon).", "optB88-vdW single point on a slab in our DFT code, with a search for lower electronic states, 2 runs (87 to 100 atoms): 48 to 201 s each on 16 vCPUs (AMD EPYC, Intel Xeon).", "RPBE single point on a slab in our DFT code, with a search for lower electronic states, 2 runs (87 to 100 atoms): 24 to 103 s each on 16 vCPUs (AMD EPYC, Intel Xeon).", "searches for saddles and their ends with a learned potential, and not DFT (100 atoms): 7 s on one shared H100.", "rev-vdW-DF2 force constants of an adsorbate by finite differences in our DFT code, 3 runs (100 atoms): 353 to 2,448 s each on 16 vCPUs (AMD EPYC, Intel Xeon)."]}